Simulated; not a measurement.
{"formula": "CaLa2Y", "space_group": "R-3m", "property": "plasma frequency and Fermi velocity", "method": {"name": "r²SCAN", "program": "The DFT code and BoltzTraP2 26.3.1", "known_error": "In our tests on 28 metals, its plasma frequencies missed the measured ones by 13% in the median and were mostly too high, most of all in the magnets Fe and FeSn, at 1.7 and 2.6 times the measured."}, "notes": ["BoltzTraP2 interpolated the bands from 4225 irreducible k-points. The sums over the Fermi surface are at 300 K, without spin–orbit coupling, averaged over magnetic domains. The plasma frequency is Drude's, unscreened. All electrons are taken to have one mean free path λ, which isn't calculated. Correlations that make electrons heavier are left out.", "These are the figures of the magnetic order that is given, and can change much with that order."], "caution": "The crystal's structure or ground state is in some doubt; see the notes after the results.", "structure": {"cell": {"a": 3.753, "c": 37.357}, "sites": [["Ca", "3a", 0, 0, 0], ["La", "6c", 0, 0, 0.2463], ["Y", "3b", 0, 0, 0.5]], "relaxed_in": "r²SCAN", "starting_structure": "a calculated one from the Alexandria database"}, "values": {"plasma_frequency_eV": 1.92, "rms_fermi_velocity_1e5_m_per_s": 2.3, "resistivity_times_mean_free_path_1e-16_ohm_m2": 33.0, "lowest_plasma_frequency_eV": 1.88, "highest_plasma_frequency_eV": 2.01, "resistivity_times_mean_free_path_along_best_axis_1e-16_ohm_m2": 32.1, "resistivity_times_mean_free_path_along_worst_axis_1e-16_ohm_m2": 33.5}, "ground_state": {"method": "r²SCAN", "program": "dft", "energy_above_hull_meV_per_atom": 40, "magnetic_order": "antiferromagnetic"}, "notes_on_the_results": {"notes": ["The plasma frequency is 1.88 eV in the ab plane and 2.01 along c, with a root mean square of 1.92. On their own k-mesh, these sums have 1.02 states per eV and atom at the Fermi level.", "The resistivity times λ is 33.5 × 10⁻¹⁶ Ω m² in the ab plane and 32.1 along c, with a harmonic mean of 33.0.", "The remaining notes are on the crystal's structure and ground state.", "DFT often gives a metal weak moments that the real one lacks, so this one's may not be real.", "In its magnetic order, a distortion shifts atoms by up to 0.01 Å, which is averaged out in the structure that is given."]}, "run_times": {"this_property": ["r²SCAN single point with band energies, 13 runs (8 atoms, 784 k-points, spin-polarised): from 94 s (bands at 195 k-points) to 2.9 min (bands at 1,056 k-points) on 16 vCPUs (AMD EPYC), summing to 30 min.", "BoltzTraP2, band interpolation and Boltzmann transport, 4 runs (8 atoms, 20 bands): from 6 s (88 irreducible k-points) to 19 s (1,530 irreducible k-points) on 4 vCPUs (AMD EPYC), summing to 39 s.", "BoltzTraP2, band interpolation and Boltzmann transport (8 atoms, 20 bands, 4,225 irreducible k-points): 1.9 min on 32 vCPUs (AMD EPYC).", "Together these used 8.9 vCPU-hours."]}}